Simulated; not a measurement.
{"formula": "CaSeO4", "space_group": "P2_1/c", "property": "lattice thermal conductivity", "of": {"temperature_K": 300}, "method": {"name": "the phonons' Boltzmann equation with three-phonon, four-phonon and isotope scattering, and wave-like tunnelling between branches, on forces from r²SCAN", "program": "The DFT code, phono3py 4.13 and FourPhonon 1.3, with our own scripts for the force constants", "known_error": "In our test of r²SCAN near 300 K on 44 crystals that are bonded in three dimensions, it lay typically 13% above single crystals' measured values and 50% above polycrystals', and one in ten was off by a factor of 2."}, "notes": ["The crystal is taken as perfectly ordered, and any mixing of its elements on one kind of site, as in a solid solution, would usually lower the conductivity, and greatly if their masses differ widely.", "The conductivity is a mean over directions, for the perfect lattice as it is at 0 K, whether or not that survives to this temperature.", "The force constants were fitted to the forces in 70 randomly displaced supercells, with Born charges found by perturbation theory with r²SCAN.", "The strongest bonds set the cubic forces' share, which says little of a loosely held atom.", "The carriers' medians are weighted by the heat that each mode carries, and that of the free path needn't be the product of the other two. These medians follow whichever modes still carry the heat, so more scattering can raise them.", "Branches are counted from the lowest at each wavevector.", "The phonons' mesh has 245 wavevectors, and a listed mode's share of the heat is that of all its equivalent wavevectors together. The modes nearest Γ also stand for the longer waves that the mesh misses, so their shares, and those of the lowest frequencies, depend on the mesh.", "Tunnelling between branches is in the conductivity, and is left out of the shares of the heat and of the medians.", "An element's sites are numbered in the order in which the structure lists them.", "Wavevectors q are in the reciprocal axes of the conventional cell.", "The remaining notes are on the crystal's structure and ground state.", "A real form can lie above another if it is made at high pressure or temperature. DFT can also misrank two forms, as r²SCAN puts rutile above anatase, and hcp Co above bcc.", "The gap in r²SCAN is typically 20 to 30% too narrow, by our tests."], "caution": "The crystal's structure or ground state is in some doubt; see the notes after the results.", "values": {"conductivity_W_per_m_K": 1.7, "conductivity_by_axis_W_per_m_K": {"a": 1.7, "b": 1.6, "c": 1.7}, "principal_conductivities_W_per_m_K": [1.6, 1.6, 1.7], "isotopically_pure_conductivity_W_per_m_K": 1.7, "conductivity_in_100_nm_grains_W_per_m_K": 1.5, "conductivity_by_axis_within_one_100_nm_grain_W_per_m_K": {"a": 1.6, "b": 1.5, "c": 1.5}, "frequency_below_which_heat_is_carried_in_100_nm_grains_cm-1": {"50%": 66, "90%": 233}, "percent_of_heat_by_the_lowest_three_branches_in_100_nm_grains": 56, "lattice_thermal_diffusivity_mm2_per_s": 0.71, "isochoric_heat_capacity_MJ_per_m3_K": 2.34, "heat_carriers": {"median_free_path_nm": 5.6, "median_speed_km_per_s": 2.5, "median_lifetime_ps": 2.3, "percent_of_heat_capacity_that_carries_half_the_heat": 1.2}, "frequency_below_which_heat_is_carried_cm-1": {"50%": 57, "90%": 210}, "percent_of_heat_by_frequency_cm-1": {"0 to 50": 38, "50 to 100": 31, "100 to 150": 14, "150 to 200": 6, "200 to 250": 3, "250 to 300": 0, "300 to 350": 1, "350 to 400": 1, "400 to 450": 2, "over 450": 3}, "percent_of_heat_by_branch": {"1": 23, "2": 20, "3": 18, "4": 4, "5": 2, "6": 3, "7 to 72": 31}, "modes_that_carry_the_most_heat": [{"branch": 3, "at": "q = (1/7, 0, −1/5)", "equivalent_wavevectors": 2, "frequency_cm-1": 45, "speed_km_per_s": 5.0, "lifetime_ps": 6.8, "percent_of_heat": 2.9}, {"branch": 3, "at": "q = (1/7, 0, 0)", "equivalent_wavevectors": 2, "frequency_cm-1": 48, "speed_km_per_s": 5.0, "lifetime_ps": 6.3, "percent_of_heat": 2.9}, {"branch": 3, "at": "q = (1/7, 1/7, 0)", "equivalent_wavevectors": 4, "frequency_cm-1": 56, "speed_km_per_s": 4.5, "lifetime_ps": 5.0, "percent_of_heat": 2.8}, {"branch": 1, "at": "q = (0, 1/7, 0)", "equivalent_wavevectors": 2, "frequency_cm-1": 18, "speed_km_per_s": 2.7, "lifetime_ps": 26, "percent_of_heat": 2.4}, {"branch": 1, "at": "q = (0, 1/7, 1/5)", "equivalent_wavevectors": 4, "frequency_cm-1": 33, "speed_km_per_s": 2.7, "lifetime_ps": 11, "percent_of_heat": 2.2}, {"branch": 1, "at": "q = (1/7, 0, 0)", "equivalent_wavevectors": 2, "frequency_cm-1": 24, "speed_km_per_s": 2.6, "lifetime_ps": 18, "percent_of_heat": 2.2}, {"branch": 3, "at": "q = (1/7, 1/7, −1/5)", "equivalent_wavevectors": 4, "frequency_cm-1": 57, "speed_km_per_s": 4.7, "lifetime_ps": 3.6, "percent_of_heat": 2.1}, {"branch": 2, "at": "q = (0, 1/7, 0)", "equivalent_wavevectors": 2, "frequency_cm-1": 22, "speed_km_per_s": 3.2, "lifetime_ps": 15, "percent_of_heat": 2.0}], "heat_capacity_weighted_anharmonic_linewidth_percent_of_frequency": 3.7, "cubic_forces_at_classical_thermal_displacements_percent_of_harmonic": 16, "four_phonon_percent_of_heat_carrying_phonons_scattering": 14, "tunnelling_percent_of_conductivity": 28}, "structure": {"cell": {"a": 6.691, "b": 7.088, "c": 8.316, "beta": 127.12}, "sites": [["Ca", "4e", 0.1876, 0.149, 0.2788], ["Se", "4e", 0.3107, 0.6621, 0.195], ["O", "4e", 0.1197, 0.6546, 0.607], ["O", "4e", 0.1772, 0.5008, 0.2438], ["O", "4e", 0.3432, 0.6018, 0.0208], ["O", "4e", 0.3993, 0.2095, 0.1131]], "relaxed_in": "r²SCAN", "starting_structure": "a calculated one from the Materials Project"}, "ground_state": {"method": "r²SCAN", "program": "dft", "energy_above_hull_meV_per_atom": 8, "magnetic_order": "none"}, "notes_on_the_results": {"notes": ["The direction of the lowest principal value lies along b.", "The conductivity would be 14% higher without four-phonon scattering, and unchanged in the relaxation-time approximation.", "Our own correction for the longest sound waves, which phono3py's mesh samples poorly, gives 11% of the conductivity.", "The grains' walls are taken to scatter every phonon. The conductivity in grains includes 0.46 W/(m K) of tunnelling, which was calculated again with the walls' scattering added to the modes' widths. The values by axis within one grain include tunnelling.", "Tunnelling isn't calculated again for the mean values without four-phonon scattering and with one isotope of each element, but is held at 0.46 W/(m K).", "By the fitted force constants, the lowest optical mode at Γ is 73 cm⁻¹, with 75% of its kinetic energy on O (29% on O4 and 26% on O2) and 18% on Ca; and the lowest mode of the waves that double the cell, at q = (0, 0, 1/2), is 49 cm⁻¹, with 44% of its kinetic energy on O (17% on O2), 31% on Se and 25% on Ca. A mode can be low because its atoms are heavy, so these shares needn't show which atom is held most loosely.", "A separate calculation of its harmonic spectrum, by frozen waves, found no imaginary mode at its own wavevectors.", "The remaining notes are on the crystal's structure and ground state.", "The crystal lies 8 meV per atom above another structure of this formula, one from the Materials Project in space group Cmce."]}, "run_times": {"this_property": ["Drawing of randomly displaced supercells: 3 s on 4 vCPUs (Intel Xeon).", "r²SCAN single point, 74 runs: from 9 s (72 atoms, 4 k-points) to 33 s (120 atoms, 2×2×2 k-mesh) on 16 vCPUs, summing to 19 min.", "r²SCAN DFPT permittivity and Born charges with their ground state (24 atoms, 36 k-points, further k-points of its own for the field's response): 21 s on 16 vCPUs (AMD EPYC).", "phono3py and FourPhonon, phonon Boltzmann transport with three-phonon scattering and randomly sampled four-phonon processes, after a fit of force constants to given forces (24 atoms, 245 three-phonon q-points): 6.0 min on 16 vCPUs (AMD EPYC).", "Together these used 6.7 vCPU-hours."]}}